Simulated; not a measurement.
{"formula": "Sc2Fe3Al", "space_group": "P6_3/mmc", "property": "electric field gradients and quadrupole couplings", "method": {"name": "r²SCAN", "program": "dft", "known_error": "In our tests on 74 crystals, none a known magnet or with a U, 83 quadrupole couplings lay typically 10% from the measured ones, but small ones can be far off, and in four salts with nearly degenerate d orbitals Fe's Mössbauer splittings were mostly 1.6 to 3 times too large."}, "notes": ["The gradients are for atoms at rest. Vzz is the tensor's principal value of largest size. A coupling is the size of eQVzz/h, for the isotope's tabulated quadrupole moment Q (Stone, IAEA, INDC(NDS)-0833, 2021).", "The gradients are those of the magnetic state, whose order, uneven filling of the orbitals or slight distortion can give a site a gradient or an asymmetry that the structure's symmetry forbids. Where it makes a site's atoms differ, the largest is given. An NQR line leaves out the hyperfine field of that order, which would split it.", "The remaining notes are on the crystal's structure and ground state.", "r²SCAN puts the magnetic metals Cr, Fe and Co too low in energy beside many of their compounds, so one that has been made can seem unstable, most of all where that element is among its competing phases.", "r²SCAN can give a metal moments that are too large, or that the real one lacks, and can choose the wrong order."], "caution": "Some of these results are doubtful; see the notes after them.", "values": {"sites": {"Sc": {"Vzz_1e21_V_per_m2": 0.31, "asymmetry": 0.0, "isotope": "45Sc", "quadrupole_coupling_size_MHz": 1.68, "highest_NQR_line_MHz": 0.359}, "Fe": {"Vzz_1e21_V_per_m2": -6.51, "asymmetry": 0.31}, "Al": {"Vzz_1e21_V_per_m2": -0.97, "asymmetry": 0.0, "Vzz_axis": "along c", "isotope": "27Al", "quadrupole_coupling_size_MHz": 3.44, "highest_NQR_line_MHz": 1.03}}}, "structure": {"cell": {"a": 5.09, "c": 8.172}, "sites": [["Sc", "4f", "1/3", "2/3", 0.0647], ["Fe", "6h", 0.8267, 0.6534, 0.25], ["Al", "2a", 0, 0, 0]], "relaxed_in": "r²SCAN", "starting_structure": "a calculated one from the Alexandria database"}, "ground_state": {"method": "r²SCAN", "program": "dft", "energy_above_hull_meV_per_atom": 10, "magnetic_order": "antiferromagnetic"}, "notes_on_the_results": {"notes": ["By Löwdin's projections, Al's p orbital along the axis of Vzz holds 0.98 electrons, and the two across it 0.97 each on average. These counts move charge from anions to cations, so they compare only between sites with like neighbours, and to about 0.03 electron. In our tests an imbalance of under 0.2 electron followed the gradient poorly.", "At Sc and Fe, a coarser mesh of k-points may change the gradient by up to a quarter, or by 0.04 × 10²¹ V/m² where it is small."]}, "run_times": {"this_property": ["r²SCAN single point with electric field gradients, 2 runs (12 atoms, spin-polarised): 39 s (600 k-points) and 55 s (1,352 k-points) on 16 vCPUs (AMD EPYC).", "r²SCAN single point (12 atoms, 600 k-points, spin-polarised): 36 s on 16 vCPUs (AMD EPYC).", "Together these used 35 vCPU-minutes."]}}